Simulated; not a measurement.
{"formula": "Mg4SnSe6", "space_group": "Cc", "property": "point defect", "of": {"defect": "Mg on Sn's site"}, "method": {"name": "DD-RSH-CAM supercell at one k-point, with the atoms held where r²SCAN+rVV10 left them after a search in PBEsol, and corrected for its size", "program": "VASP 6.6.1, with our DFT code for the band gap and the permittivities, and pydefect 0.10.1 for the correction"}, "notes": ["Charges from 0 to −2 were calculated, in a supercell of 66 atoms whose images lie 12.8 Å apart. There, at one mean-value k-point, away from Γ, VASP relaxed ten defect structures with PBEsol, and then, with r²SCAN+rVV10, the best at each charge that the defect held. A relaxation stops, often at its first step in the second functional, once it is predicted to gain under 4 meV more in the first or 8 meV in the second, and that gain is counted. One that runs out of steps may have up to 50 meV left. The size correction (after Kumagai and Oba) uses a static permittivity of 9.3 to 11.1 by axis.", "VASP then ran DD-RSH-CAM on four of the defect's structures and on the perfect cell, with the atoms held. Those are the states that were stable in r²SCAN or might become so, and the hybrid hasn't tested any other charge. The valence-band top is the perfect cell's highest level, moved by r²SCAN's step from its k-point to the true top, and the gap of 3.3 eV is DD-RSH-CAM's by our DFT code. These values leave out spin–orbit coupling, which narrows the ground state's gap by 0.07 eV. DD-RSH-CAM's share of exact exchange falls from 100% at short range to 18% at long range, which is the inverse of the crystal's electronic permittivity, and is half way between at 0.4 Å.", "This Mg has no valence electron left to give once the defect's charge is −2, so at 0 the further holes are on the host's atoms. Only the nearest neighbours are listed, so longer bonds may be left out.", "The remaining notes are on the crystal's structure and ground state.", "The gap in r²SCAN+rVV10 is typically 20 to 30% too narrow, by our tests."], "caution": "Some of these results are doubtful; see the notes after them.", "structure": {"cell": {"a": 12.886, "b": 7.339, "c": 13.01, "beta": 108.16}, "sites": [["Mg", "4a", 0, 0.1007, 0], ["Mg", "4a", 0.1253, 0.1031, 0.7897], ["Mg", "4a", 0.152, 0.3814, 0.4848], ["Mg", "4a", 0.3499, 0.1494, 0.1223], ["Sn", "4a", 0.4153, 0.2772, 0.7435], ["Se", "4a", 0.0331, 0.2228, 0.5891], ["Se", "4a", 0.1172, 0.2661, 0.2883], ["Se", "4a", 0.1707, 0.266, 0.9825], ["Se", "4a", 0.3288, 0.0164, 0.8035], ["Se", "4a", 0.345, 0.2156, 0.5418], ["Se", "4a", 0.3928, 0.4018, 0.2919]], "relaxed_in": "r²SCAN+rVV10", "starting_structure": "a calculated one from the Alexandria database"}, "values": {"host_band_gap_eV": 3.32, "stable_charges": [0, -2], "further_charges_may_be_stable": true, "transition_levels": [{"charges": "0/-2", "above_valence_band_eV": 1.84, "below_conduction_band_eV": 1.49}]}, "ground_state": {"method": "r²SCAN+rVV10", "program": "our DFT code", "energy_above_hull_meV_per_atom": 100, "magnetic_order": "none"}, "notes_on_the_results": {"notes": ["As the Fermi level rises through the gap, the defect's charge goes from 0 to −2. (0/−2) lies 1.84 eV above the valence-band top and 1.49 eV below the conduction-band bottom. It takes more than one electron at once (negative U), and there the charge −1 lies 0.18 eV higher. No positive state was found to be stable in the gap.", "Counting from the valence-band top, the study from r²SCAN+rVV10's energies, in HSE06's gap of 2.7 eV, has (0/−1) unsettled at 1.31 eV; (−1/−2) at 1.57 eV. That puts (−1/−2) 1.11 eV below HSE06's conduction-band bottom. That study's energy at a charge of −1 isn't plain r²SCAN's, whose self-interaction tends to spread a carrier. The trapped hole's energy is taken from its orbital, as calculated in the same structure without that carrier.", "At a charge of −2, it has 4 Se at 2.43 to 2.53 Å, where Sn had 4 Se at 2.46 to 2.54 Å, and one Mg atom has moved 0.9 Å towards the defect's site. At a charge of 0, it has 4 Se at 2.42 to 2.68 Å, where Sn had 4 Se at 2.46 to 2.54 Å, and lies 0.6 Å off the site, and 3 Se atoms have moved 0.7 to 0.9 Å off their sites, and two Se have formed a bond of 2.47 Å.", "With self-interaction taken out, the study in r²SCAN traps a hole 1.57 eV from the valence-band top, at a charge of −1. Methods can differ by half an eV or more on such a carrier, even on one structure.", "No run was made at a positive charge, since the search stops where PBEsol shows no level of the defect's own for more holes, so such a state isn't ruled out."], "on_the_method": {"known_error": "This sort of defect wasn't checked systematically, but donors' levels deeper than 0.1 eV were 0.4 eV from measured ones on average, and anion vacancies' 0.2 eV."}}, "run_times": {"this_property": ["Our DFT code, r²SCAN DFPT permittivity and Born charges with their ground state (22 atoms, 30 k-points, further k-points of its own for the field's response): 2.6 min on 16 vCPUs (Intel Xeon).", "Our DFT code, RPA@r²SCAN dielectric matrix at one q-point with its ground state (22 atoms, 3 k-points, 2,438 empty bands, 100 eV screening cutoff): 3.7 min on 16 vCPUs (Intel Xeon).", "Our DFT code, DD-RSH-CAM single point (22 atoms, 18 k-points): 3.2 min on 32 vCPUs (Intel Xeon).", "Our DFT code, DD-RSH-CAM's screened stand-in single point with band energies (22 atoms, 18 k-points, bands at 1 k-point): 4.8 min on 32 vCPUs (Intel Xeon).", "Our DFT code, r²SCAN single point (22 atoms, 18 k-points): 14 s on 4 vCPUs (AMD EPYC).", "Our DFT code, r²SCAN single point (22 atoms, 64 k-points): 22 s on 16 vCPUs (Intel Xeon).", "Our DFT code, r²SCAN single point with band energies, 4 runs (22 atoms): from 17 s (32 k-points, bands at 4 k-points) to 44 s (18 k-points, bands at 61 k-points) on 16 vCPUs (Intel Xeon), summing to 1.9 min.", "Our DFT code, HSE06 single point with band energies (22 atoms, 18 k-points, bands at 1 k-point): 2.5 min on 32 vCPUs (Intel Xeon).", "Our DFT code, r²SCAN DFPT Γ-point phonons, permittivity and Born charges with their ground state (22 atoms, 30 k-points, further k-points of its own for the field's response): 5.4 min on 16 vCPUs (Intel Xeon).", "pydefect, finite-size charge corrections, 18 runs: 2 to 4 s each on 4 vCPUs (Intel Xeon), summing to 46 s.", "Its runs, timed or not, include those on the perfect crystal, and the semilocal search for the defect's structures."]}}